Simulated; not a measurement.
{"formula": "SrMg30NiO32", "space_group": "P4/mmm", "property": "effective masses", "method": {"name": "r²SCAN+U without spin–orbit coupling or phonons, as the bare bands' conductivity masses, averaged over each edge's carriers at 300 K", "program": "The DFT code and BoltzTraP2 26.3.1"}, "notes": ["A carrier's mass is the harmonic mean over directions.", "The distance to the next band is the least at one k-point, among the states within 0.1 eV of the edge.", "A density-of-states mass is that of one band with both spins which would hold as many carriers.", "The moments are held in their order, which a real crystal may have lost at 300 K. Another order, even of nearly the same energy, can halve or double a heavy mass.", "Values are capped at 50 mₑ. A heavier mass is only rough, and the interpolation's noise can make it far too light.", "The calculated cell is nearly 32 copies of a smaller one. That folds the bands, so the next band can be the same one, brought from another wavevector.", "These masses can depend strongly on the U, and with the same U two codes differed by a quarter in one of our tests. Real carriers in such a crystal may hop as small polarons, which are left out.", "The remaining notes are on the crystal's structure and ground state.", "In our tests on oxides of divalent Mn or Ni, the gap in r²SCAN with a U was mostly too narrow, by up to 1.8 eV.", "r²SCAN+U can choose the wrong magnetic order, or give one to a crystal that really has none."], "caution": "Some of these results are doubtful; see the notes after them.", "structure": {"cell": {"a": 8.492, "c": 8.493}, "sites": [["Sr", "1a", 0, 0, 0], ["Mg", "1b", 0, 0, 0.5], ["Mg", "1d", 0.5, 0.5, 0.5], ["Mg", "2e", 0, 0.5, 0.5], ["Mg", "2f", 0, 0.5, 0], ["Mg", "4j", 0.2557, 0.2557, 0], ["Mg", "4k", 0.2507, 0.2507, 0.5], ["Mg", "8s", 0.2552, 0, 0.255], ["Mg", "8t", 0.2511, 0.5, 0.25], ["Ni", "1c", 0.5, 0.5, 0], ["O", "2g", 0, 0, 0.2705], ["O", "2h", 0.5, 0.5, 0.2521], ["O", "4i", 0, 0.5, 0.2536], ["O", "4l", 0.2706, 0, 0], ["O", "4m", 0.2538, 0, 0.5], ["O", "4n", 0.2525, 0.5, 0], ["O", "4o", 0.2512, 0.5, 0.5], ["O", "8r", 0.2501, 0.2501, 0.2496]], "relaxed_in": "r²SCAN+U (U = 2.4 eV on Ni)", "starting_structure": "a calculated one from the Materials Project"}, "values": {"electron_mass_mₑ": "over 50", "electron_masses_by_direction_mₑ": {"in the ab plane": "over 50", "along c": 22}, "electron_density_of_states_mass_mₑ": 9.3, "effective_density_of_conduction_states_at_300_K_per_cm3": 7.1e+20, "distance_to_the_next_conduction_band_of_its_spin_eV": 0.07, "distance_to_the_conduction_bottom_of_the_other_spin_eV": 0.65, "hole_mass_mₑ": 12, "hole_masses_by_direction_mₑ": {"in the ab plane": 8.2, "along c": "over 50"}, "hole_density_of_states_mass_mₑ": 5.3, "effective_density_of_valence_states_at_300_K_per_cm3": 3e+20, "distance_to_the_next_valence_band_of_its_spin_eV": 0.11, "distance_to_the_valence_top_of_the_other_spin_eV": 0.49}, "ground_state": {"method": "r²SCAN+U", "program": "dft", "energy_above_hull_meV_per_atom": 43, "magnetic_order": "ferromagnetic", "kind_of_order_is_decided_in_this_method": false}, "notes_on_the_results": {"notes": ["Electrons: 340 mₑ in the ab plane and 21.6 along c, with a harmonic mean of 58. Their density-of-states mass, that of one band with both spins which would hold as many carriers as all their valleys do, is 9.31 mₑ. At the edge's own wavevector, the next band of its spin lies 0.14 eV higher. Among the states within 0.1 eV of the edge, that vertical distance falls to about 0.07 eV. The other spin's edge lies about 0.65 eV higher.", "Holes: 8.18 mₑ in the ab plane and 260 along c, with a harmonic mean of 12.1. Their density-of-states mass, that of one band with both spins which would hold as many carriers as all their valleys do, is 5.28 mₑ. At the edge's own wavevector, the next band of its spin lies 0.31 eV lower. Among the states within 0.1 eV of the edge, that vertical distance falls to about 0.11 eV. The other spin's edge lies about 0.49 eV lower.", "The remaining notes are on the crystal's structure and ground state.", "The magnetic order is undecided, since the lowest states are too close to rank with confidence. The spins lie 8.5 Å or more apart and hardly couple, so they would be paramagnetic at all but the lowest temperatures.", "The gap depends on the order: in r²SCAN+U and on the same k-points, another state, with opposed spins and no net moment, has a gap that is 0.06 eV wider."], "on_the_method": {"known_error": "We have no test on magnets or on bands as narrow as its electrons' and holes', whose masses depend strongly on the functional and the U, and whose real carriers often hop as small polarons."}}, "run_times": {"this_property": ["r²SCAN+U single point with band energies, 6 runs (64 atoms, 90 k-points, spin-polarised): from 94 s (bands at 18 k-points) to 9.6 min (bands at 160 k-points) on 16 vCPUs, summing to 26 min.", "BoltzTraP2, band interpolation and Boltzmann transport (64 atoms, 8 bands, 70 irreducible k-points): 2 s on 4 vCPUs (AMD EPYC).", "Together these used 7.0 vCPU-hours."]}}